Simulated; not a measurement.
{"formula": "BaPdAgAu", "space_group": "R3m", "property": "optical response and colour of a metal", "method": {"name": "r²SCAN", "program": "dft", "known_error": "In our tests on 21 metals, its reflectance near 633 nm missed the measured one by 4 percentage points in the median, but by 19 to 28 in copper, TiN and AuAl₂, and in an earlier test by 38 in VN."}, "notes": ["The spectrum is that of independent particles, without local fields or spin–orbit coupling. The free electrons' damping isn't calculated, but taken as 0.1 eV. The transitions between bands are smeared by 0.1 eV, and their lifetimes, which would smooth peaks and dips, are left out.", "A reflectance is a flat surface's at normal incidence, and the colour is that of its mirror reflection in daylight. They and ε are means over polarisations. The film is free-standing and has that mean ε, and the sunlight is AM1.5G. The sphere is far smaller than the wavelength, and a value for a range is a mean over photon energy.", "r²SCAN puts the filled d bands of Ag and Au too high, so any transitions from them begin too low, in a true metal by some tenths of an eV.", "The lowest plasmon is taken as the first energy at which ε₁ rises through zero with an ε₂ under 2, or under 5 if that zero is sharp. The strongest peak of energy loss can lie far higher. Over 8 eV ε₁ often grazes zero, so the plasmon can be many eV wide, and another zero could have counted. Its energy hasn't been tested against measurement."], "values": {"unscreened_plasma_energy_of_free_electrons_eV": 4.67, "least_unscreened_plasma_energy_over_polarisations_eV": 2.86, "polarisation_of_plasmon_and_onset": "across c", "lowest_plasmon_eV": 19.88, "interband_onset_eV": null, "reflectance_percent": {"450 nm": 42, "550 nm": 43, "633 nm": 46, "650 nm": 47}, "permittivity_at_633_nm": {"ε1": -1.1, "ε2": 7.5}, "interband_ε2": {"0.5 eV": 61, "0.75 eV": 18, "1 eV": 9.9, "1.25 eV": 7.8, "1.5 eV": 7.7, "2 eV": 7.2, "3 eV": 7.3, "5 eV": 4.1}, "plasmonic_quality_−ε1/ε2_at_633_nm": 0.15, "colour_CIELAB": {"L*": 72, "a*": 3, "b*": 1, "C*": 3}, "sunlight_absorbed_by_an_opaque_piece_percent": 46, "daylight_through_a_10_nm_film_percent": 47, "width_of_hyperbolic_range_eV": 0.0, "absorption_of_a_small_sphere_in_water_um2_per_um3": {"400 to 700 nm": 24, "700 to 1350 nm": 8.1}, "mean_interband_ε2_from_800_to_2500_nm": 16}, "structure": {"cell": {"a": 4.709, "c": 16.111}, "sites": [["Ba", "3a", 0, 0, 0], ["Pd", "3a", 0, 0, 0.1912], ["Ag", "3a", 0, 0, 0.502], ["Au", "3a", 0, 0, 0.8025]], "relaxed_in": "r²SCAN", "starting_structure": "a calculated one from the Alexandria database"}, "ground_state": {"method": "r²SCAN", "program": "dft", "energy_above_hull_meV_per_atom": 90, "magnetic_order": "none"}, "notes_on_the_results": {"notes": ["The free electrons' plasma energy is 4.67 eV (5.4 across c and 2.9 along c). The plasmon is given for light polarised across c, where the crystal conducts best. That polarisation's ε₁ first rises through zero at 5.52 eV, but with an ε₂ of 2.5 that is too damped to count as a plasmon. With such a loss a zero counts only if its width is under a fifth of its energy, and this one's width is 5.23 eV. The lowest zero that is sharp, or has little loss, is the plasmon at 19.88 eV.", "Up to 8 eV, the mean ε₂ of the transitions between bands has local peaks of 90 at 0.4 eV and 8.8 at 2.6 eV. For light polarised across c, the ε₂ of the transitions between bands is already over 1 at 0.3 eV, the lowest energy that is looked at, so no onset is given. A clear window, in which it stays under 1 just above the plasmon, is looked for only where the plasmon lies under 5 eV.", "At 633 nm, by axis, ε is −5.4 + 9.1i across c and 7.6 + 4.4i along c. Depending on the polarisation, it reflects 57% across c and 26% along c, a contrast of 30 points by the unrounded values.", "The absorption of a small sphere of it in water has no strong, clear peak between 0.5 and 5 eV, but rises to 84 μm² per μm³ by 5 eV. The sphere's plasmon needs ε₁ near −3.5 and a small ε₂.", "From 0.97 eV to 5.51 eV, ε₁ is negative for one polarisation and positive for another, and that is the widest of several such stretches. But to count as hyperbolic it has to be larger in size than ε₂ in both, and no such range is 0.05 eV wide. Within that stretch it comes nearest at 1.57 eV, where ε is −9.3 + 9.7i across c and 5.2 + 5.4i along c."]}, "run_times": {"this_property": ["r²SCAN single point with independent-particle optics (4 atoms, 675 k-points, 74 bands, k·p interpolation between the k-points): 84 s on 4 vCPUs (AMD EPYC)."]}}